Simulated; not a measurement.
{"formula": "Hg2TeS", "space_group": "R3m", "property": "Bader charges", "method": {"name": "r²SCAN+rVV10, with Bader's analysis of the density", "program": "our DFT code", "known_error": "In our tests on over 100 crystals, our DFT code's and VASP's mean charges of an element differed by 0.01 e in the median, and by about 0.3 e at most, in perchlorates, where our DFT code's match a calculation with all the electrons."}, "notes": ["Sites are numbered by element in the order of the structure's list, and are given only where an element's atoms differ by 0.05 e or more.", "A Bader charge is not an oxidation state: in a salt it's usually smaller, and in an alloy it also counts how the atoms share the space.", "Our own script averages the atoms' charges, and gives any maximum of the density on a bond between two like atoms of a non-metal or metalloid to those atoms.", "Electrons between the atoms, as in an electride, count as an atom's unless the density has a maximum there.", "The values leave out spin–orbit coupling."], "caution": "The crystal's structure or ground state is in some doubt; see the notes after the results.", "values": {"mean_charges_e": {"Hg": 0.37, "Te": -0.16, "S": -0.59}, "charges_of_unlike_sites_e": {"Hg1": 0.25, "Hg2": 0.5}, "mean_basin_volumes_Å3": {"Hg": 27.6, "Te": 37.1, "S": 27.8}}, "structure": {"cell": {"a": 4.389, "c": 21.607}, "sites": [["Hg", "3a", 0, 0, 0], ["Hg", "3a", 0, 0, 0.4837], ["Te", "3a", 0, 0, 0.614], ["S", "3a", 0, 0, 0.1171]], "relaxed_in": "r²SCAN+rVV10", "starting_structure": "a calculated one from the Materials Project"}, "ground_state": {"method": "r²SCAN+rVV10", "program": "our DFT code", "energy_above_hull_meV_per_atom": 65, "magnetic_order": "none"}, "notes_on_the_results": {"notes": ["The remaining notes are on the crystal's structure and ground state.", "Another structure of this formula, one from Alexandria in space group I-42d, lies 30 meV per atom below the crystal.", "The ground state's bands, in r²SCAN+rVV10, touch or overlap only slightly, and that functional can close a real gap."]}, "run_times": {"this_property": ["Our DFT code, r²SCAN+rVV10 single point with Bader charges (4 atoms, 2,025 k-points): 33 s on 4 vCPUs (AMD EPYC)."]}}